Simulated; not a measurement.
{"formula": "Cs3IBr2", "space_group": "P-3m1", "property": "electric field gradients and quadrupole couplings", "method": {"name": "r²SCAN+rVV10", "program": "dft", "known_error": "In our tests on 74 crystals, 83 quadrupole couplings of various elements lay typically 10% from the measured ones, and within 25% four times in five, though small ones can be far off."}, "notes": ["The gradients are for atoms at rest. Vzz is the tensor's principal value of largest size. A coupling is the size of eQVzz/h, for the isotope's tabulated quadrupole moment Q (Stone, IAEA, INDC(NDS)-0833, 2021). A site's number counts its element's sites in the structure's order.", "Spin–orbit coupling is left out, which can move the gradients at and beside I. In our tests it moved some heavy elements' by next to nothing, and Bi's in Bi₂Se₃ by over half.", "The remaining notes are on the crystal's structure and ground state.", "The gap of a halide in r²SCAN+rVV10 is typically 25 to 35% too narrow, by our tests.", "With spin–orbit coupling a gap in r²SCAN+rVV10 is usually too narrow, so it needn't be nearer the real one than the gap without."], "structure": {"cell": {"a": 5.211, "c": 12.759}, "sites": [["Cs", "1a", 0, 0, 0], ["Cs", "2d", "1/3", "2/3", 0.3171], ["I", "1b", 0, 0, 0.5], ["Br", "2d", "1/3", "2/3", 0.8416]], "relaxed_in": "r²SCAN+rVV10", "starting_structure": "a calculated one from the Open Quantum Materials Database"}, "values": {"sites": {"Cs1": {"Vzz_1e21_V_per_m2": 1.58, "asymmetry": 0.0, "isotope": "133Cs", "quadrupole_coupling_size_MHz": 0.131, "highest_NQR_line_MHz": 0.028}, "Cs2": {"Vzz_1e21_V_per_m2": -0.46, "asymmetry": 0.0, "isotope": "133Cs", "quadrupole_coupling_size_MHz": 0.038, "highest_NQR_line_MHz": 0.008}, "I": {"Vzz_1e21_V_per_m2": 2.13, "asymmetry": 0.0, "isotope": "127I", "quadrupole_coupling_size_MHz": 35.4, "highest_NQR_line_MHz": 10.6}, "Br": {"Vzz_1e21_V_per_m2": -0.53, "asymmetry": 0.0, "Vzz_axis": "along c", "isotope": "79Br", "quadrupole_coupling_size_MHz": 3.94, "highest_NQR_line_MHz": 1.97}}}, "ground_state": {"method": "r²SCAN+rVV10", "program": "dft", "energy_above_hull_meV_per_atom": 44, "magnetic_order": "none"}, "notes_on_the_results": {"notes": ["By Löwdin's projections, Br's p orbital along the axis of Vzz holds 1.82 electrons, and the two across it 1.82 each on average. These counts move charge from anions to cations, so they compare only between sites with like neighbours, and to about 0.03 electron. In our tests an imbalance of under 0.2 electron followed the gradient poorly."]}, "run_times": {"this_property": ["r²SCAN+rVV10 single point with electric field gradients (6 atoms, 144 k-points): 20 s on 4 vCPUs (Intel Xeon).", "r²SCAN+rVV10 single point (6 atoms, 144 k-points): 26 s on 4 vCPUs (Intel Xeon).", "Together these used 3.1 vCPU-minutes."]}}